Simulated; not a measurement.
{"formula": "Hf2Cr3Fe", "space_group": "C2/m", "property": "a calculation that gave no result", "of": {"calculation": "magnetocrystalline anisotropy", "settings": {"functional": "r2SCAN", "self-consistent": false}}, "method": {"name": "magnetocrystalline anisotropy, for the crystal as relaxed in r²SCAN", "program": "dft"}, "notes": ["The remaining notes are on the crystal's structure and ground state.", "r²SCAN puts the magnetic metals Cr, Fe and Co too low in energy beside many of their compounds, so one that has been made can seem unstable, most of all where that element is among its competing phases.", "r²SCAN can give a metal moments that are too large, or that the real one lacks, and can choose the wrong order."], "structure": {"cell": {"a": 8.434, "b": 5.147, "c": 4.968, "beta": 122.53}, "sites": [["Hf", "4i", 0.3746, 0, 0.6256], ["Cr", "2a", 0, 0, 0], ["Cr", "4e", 0.25, 0.25, 0], ["Fe", "2c", 0, 0, 0.5]], "relaxed_in": "r²SCAN", "starting_structure": "a calculated one from the Alexandria database"}, "ground_state": {"method": "r²SCAN", "program": "dft", "energy_above_hull_meV_per_atom": 105, "magnetic_order": "ferrimagnetic"}, "notes_on_the_results": {"notes": ["The anisotropy is not settled, since the spins' response to spin–orbit coupling comes out unstable. An unstable response may be the method's fault, or the calculated collinear order may be no minimum.", "The remaining notes are on the crystal's structure and ground state.", "The crystal's relaxation began in space group R-3m with 6 atoms in the primitive cell, and didn't keep that symmetry."]}, "run_times": {"this_calculation": ["r²SCAN single point with force-theorem magnetic anisotropy, stopped by an error, 3 runs (6 atoms, 392 k-points, spin-polarised): 36 to 86 s each on 16 vCPUs (AMD EPYC), summing to 2.7 min."]}}